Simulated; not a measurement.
{"formula": "AgSbS3", "space_group": "R-3", "property": "electronic permittivity and Born charges", "method": {"name": "HSE06 perturbation theory, with the ions held, on the structure from r²SCAN+rVV10", "program": "dft", "known_error": "In our tests of HSE06 on 19 crystals without moments, the electronic permittivity was typically 2% from the measured one, and at worst 35% too low."}, "notes": ["The indices and the reflectance, at normal incidence, hold well below the gap and above the vibrations, and the polarisability is by Clausius and Mossotti's relation. A single permittivity is a mean over directions, and the single index and the reflectance follow from the mean electronic permittivity. The principal indices are listed lowest first, and the birefringence is their spread.", "Tensors have x along a and y in the plane of a and b, and a Born tensor is that of the atom at its site's listed position, with a row for each direction of the field.", "The structure's stability wasn't tested in HSE06.", "The values leave out spin–orbit coupling.", "The remaining notes are on the crystal's structure and ground state.", "r²SCAN+rVV10 puts Cu's and Ag's filled d levels too high, so such a compound's gap is typically 0.6 to 1.1 eV too narrow, and can close."], "caution": "Some of these results are doubtful; see the notes after them.", "structure": {"cell": {"a": 6.477, "c": 18.053}, "sites": [["Ag", "6c", 0, 0, 0.0841], ["Sb", "6c", 0, 0, 0.3351], ["S", "18f", 0.0049, 0.3783, 0.9164]], "relaxed_in": "r²SCAN+rVV10", "starting_structure": "a calculated one from the Alexandria database"}, "values": {"electronic_permittivity": 8.39, "refractive_index": 2.9, "principal_refractive_indices": [2.476, 3.085, 3.085], "birefringence": 0.609, "reflectance_below_the_gap": 0.237, "electronic_polarisability_Å3_per_formula_unit": 18.6, "electronic_permittivity_tensor": [[9.52, 0, 0], [0, 9.52, 0], [0, 0, 6.13]], "born_charges_e": [{"site": "Ag", "mean": 0.72, "tensor": [[0.71, 0.05, 0], [-0.05, 0.71, 0], [0, 0, 0.76]]}, {"site": "Sb", "mean": 4.56, "tensor": [[5.52, 0.01, 0], [-0.01, 5.52, 0], [0, 0, 2.65]]}, {"site": "S", "mean": -1.76, "tensor": [[-2.36, -0.48, 0.29], [-0.44, -1.79, -0.35], [0.19, -0.11, -1.14]]}]}, "ground_state": {"method": "r²SCAN+rVV10", "program": "dft", "energy_above_hull_meV_per_atom": 37, "magnetic_order": "none"}, "notes_on_the_results": {"notes": ["Where the gap without exact exchange is narrow or closed, as it is here, HSE06's electronic permittivity can be far off."]}, "run_times": {"this_property": ["HSE06 single point (10 atoms, 50 k-points): 18 s on 16 vCPUs (Intel Xeon).", "HSE06 DFPT permittivity and Born charges with their ground state (10 atoms, 50 k-points, 256-point non-uniform k-mesh for the field's response in a reduced basis, 2×2×2 k-mesh for the exact exchange in that response): 23 min on 32 vCPUs (Intel Xeon).", "Together these used 12 vCPU-hours."]}}